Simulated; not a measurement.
{"formula": "ScTaC", "space_group": "Pmmn", "property": "electric field gradients and quadrupole couplings", "method": {"name": "r²SCAN", "program": "dft", "known_error": "In our tests on 74 crystals, 83 quadrupole couplings of various elements lay typically 10% from the measured ones, and within 25% four times in five, though small ones can be far off."}, "notes": ["The gradients are for atoms at rest. Vzz is the tensor's principal value of largest size. A coupling is the size of eQVzz/h, for the isotope's tabulated quadrupole moment Q (Stone, IAEA, INDC(NDS)-0833, 2021).", "Spin–orbit coupling is left out, which can move the gradients at and beside Ta. In our tests it moved some heavy elements' by next to nothing, and Bi's in Bi₂Se₃ by over half."], "caution": "Some of these results are doubtful; see the notes after them.", "structure": {"origin_choice": 2, "cell": {"a": 3.249, "b": 4.357, "c": 6.544}, "sites": [["Sc", "2a", 0.25, 0.25, 0.1378], ["Ta", "2a", 0.25, 0.25, 0.6011], ["C", "2b", 0.25, 0.75, 0.6253]], "relaxed_in": "r²SCAN", "starting_structure": "a calculated one from the Alexandria database"}, "values": {"sites": {"Sc": {"Vzz_1e21_V_per_m2": 2.69, "asymmetry": 0.45, "Vzz_axis": "along b", "isotope": "45Sc", "quadrupole_coupling_size_MHz": 14.3, "highest_NQR_line_MHz": 3.0}, "Ta": {"Vzz_1e21_V_per_m2": -29.6, "asymmetry": 0.13, "isotope": "181Ta", "quadrupole_coupling_size_MHz": 2268, "highest_NQR_line_MHz": 485}, "C": {"Vzz_1e21_V_per_m2": -0.58, "asymmetry": 0.63}}}, "ground_state": {"method": "r²SCAN", "program": "dft", "energy_above_hull_meV_per_atom": 6, "magnetic_order": "none"}, "notes_on_the_results": {"notes": ["At Ta and C, a coarser mesh of k-points may change the gradient by up to a quarter, or by 0.04 × 10²¹ V/m² where it is small."]}, "run_times": {"this_property": ["r²SCAN single point with electric field gradients (6 atoms, 4,212 k-points): 10 s on 16 vCPUs (AMD EPYC).", "r²SCAN single point with electric field gradients (6 atoms, 1,960 k-points): 18 s on 4 vCPUs (AMD EPYC).", "Together these used 3.9 vCPU-minutes."]}}